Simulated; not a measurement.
{"what": "The least recoil energy that knocks ZrF off a surface, as in sputtering and in the ion step of plasma atomic layer etching", "surface": "fluorinated monoclinic ZrO₂(-111), with 18.0 F per nm²", "kick": "It's given to the group ZrF, led by its Zr, along the outward normal. All its atoms get the same velocity, whereas a real collision usually hits one. Of a recoil of the Zr alone, only 83% would be the motion of the group as a whole, so its threshold could be quite different.", "series": "Other records change the material, its ending, the modifier, its coverage, the kicked atoms or the angle.", "method": "Born–Oppenheimer molecular dynamics in plane-wave PAW DFT, with r²SCAN in VASP, a cutoff of 400 eV and no dipole correction. It has Γ alone, Gaussian smearing of 0.08 eV, whose free energy it follows, and the PAW files F, O and Zr_sv.", "search": "The kicked atoms are given one common velocity, and the rest start still, at 0 K. Velocity Verlet moves them on VASP's forces, with no thermostat and a time step that keeps each move under about 0.1 Å. As bonds stretch, the electrons are solved again from spin-polarised starts, and a lower state is taken. A trial near the threshold then goes back to about where that state became the lower. The energy that it still gains is added to the outward motion of the kicked atoms and their ligands. A trial ends once the leading atom has turned back, or has come clear, with whatever it carries, by 2.5 Å more than the covalent radii's sum and at least 4 Å, or by 0.8 Å less once it's over the whole slab and pulled by under 0.2 eV/Å. One that does neither in 1.6 ps or 700 steps, or that nears the slab's next image, counts as not leaving. One that is clear counts as leaving if it has energy to spare. That is its kinetic energy along the normal, less the binding that remains and the numerical drift of the total energy, of which a hot molecule, or one with atoms that weren't kicked, is charged only its rise's share. The binding comes from the slab and the fragment calculated apart, each neutral and as it stands. Kicks are tried until one that takes it off and one that doesn't lie within 6%. That assumes that a stronger kick never does less, which can fail where the atom runs into others or can take them with it. Where that seemed likely, a weaker kick was tried too.", "limits": "This is one site and one direction, and counts only the first flight. What leaves is taken to be neutral, and the electrons stay in their lowest state that was found. Their total spin is free to change, which a real flight may be too quick for, and would then cost more. There are no vibrations, which would spread the threshold, and no spin–orbit coupling, which would lower it for a heavy open-shell atom. It isn't the ion energy at which sputtering begins, since an ion passes on only part of its energy, and that has to be turned outwards.", "check_against_measurements": "Three thresholds in r²SCAN were checked against electron-beam damage. A threshold's largest part is the energy to free an atom, which was checked by 24 elements' cohesive energies, without zero-point or spin–orbit terms. In r²SCAN those are a mean of 0.36 eV (6%) off, and the differences between elements 0.51 eV (25%), of which 94% have the right sign. The three thresholds meet the marks that were set beforehand, and those differences miss theirs, of 20%. Neither check has a surface of this sort, so it's unchecked.", "slab": "Zr₃₆F₄₈O₄₈, over 133 Å². The slab was cut from the bulk crystal, with 3 trilayers, of which the lowest is held. Some of the top layer's O were each exchanged for two F, at places that were sought with the learned potential PET-MAD and ranked in r²SCAN+rVV10. That layer is an oxyfluoride, with about a quarter of the F below the surface. Its back has the same ending, which is held too. A search found a rearranged form of the unmodified surface that r²SCAN+rVV10 puts 1.83 eV a cell lower, which wasn't used. Its lattice is r²SCAN+rVV10's, from our DFT code. Its free atoms were relaxed in r²SCAN in VASP, to a largest force of 0.03 eV/Å.", "threshold_in_r²SCAN": {"eV": 17.3, "between_eV": [16.98, 17.64], "found": "as the middle of those two kicks, to within 1.9%", "the_Zr_leaves_just_above_it_as": "ZrF₃O"}, "the_kicked_atoms": {"about": "In r²SCAN, before the kick. Bonds are judged by distance, up to 1.25 times the covalent radii's sum, but none is counted between a compound's cations, and only one for an H on a non-metal. Bader's charges scatter by about 0.1 e between like atoms.", "kicked_mass_Da": 110.2, "depth_of_the_Zr_under_the_highest_atom_Å": 2.11, "bonds_to_the_rest_Å": {"Zr–O": [2.16, 2.23, 2.47, 2.56], "Zr–F": [2.06, 2.21, 2.29, 2.35]}, "bonds_within_the_group_Å": {"Zr–F": [1.9]}, "in_the_way": "Going straight, a kicked Zr would pass 1.69 Å from F 121. They're 2.06 Å apart at rest, and their covalent radii sum to 2.32. That atom is carried off too.", "Bader_charges_e": {"the_kicked_Zr": 2.77, "the_whole_group": 2.11, "mean_of_the_atoms_that_hold_it": {"F": -0.76, "O": -1.31}}, "the_slab's_gap_on_these_k_points_eV": 4.7}, "frozen_removal_energy": {"about": "The energy to take the kicked atoms far away with every atom frozen, theirs and the slab's, as single points on the r²SCAN structure. The slab and the free atoms are each neutral, and each the lowest that a few starting spins led to. The other methods start from r²SCAN's electronic states, and only rVV10 has long-range dispersion. Nothing relaxes, so it's more than a desorption energy.", "eV": {"r²SCAN": 20.0, "r²SCAN+rVV10": 20.43, "PBEsol": 19.52, "RPBE": 17.3, "HSE06": 20.47}, "the_methods": "agree that it costs energy", "spread_eV": 3.18, "spread_%_of_r²SCAN's": 15.9, "moments_in_r²SCAN_μB": {"free ZrF": 3, "the slab that is left": 3.0}}, "trials_in_r²SCAN": [{"kick_eV": 13.03, "outcome": "ZrF₃ comes clear, but would fall back", "after_fs": 445, "steps_calculated": 167, "highest_rise_of_the_group's_centre_Å": 6.1, "binding_that_remains_eV": 1.87, "spare_eV": -2.14, "drift_of_the_total_energy_%_of_the_kick": 5.2}, {"kick_eV": 15.16, "outcome": "ZrF₃ comes clear, but would fall back", "after_fs": 332, "steps_calculated": 139, "highest_rise_of_the_group's_centre_Å": 6.67, "binding_that_remains_eV": 2.29, "spare_eV": -1.81, "drift_of_the_total_energy_%_of_the_kick": 3.7}, {"kick_eV": 16.35, "outcome": "ZrF₃ comes clear, but would fall back", "after_fs": 277, "steps_calculated": 121, "highest_rise_of_the_group's_centre_Å": 6.34, "binding_that_remains_eV": 1.44, "spare_eV": -0.88, "gained_by_changes_of_spin_state_eV": 0.02, "drift_of_the_total_energy_%_of_the_kick": 3.1}, {"kick_eV": 16.98, "outcome": "the Zr turned back", "after_fs": 279, "steps_calculated": 127, "highest_rise_of_the_group's_centre_Å": 5.28, "drift_of_the_total_energy_%_of_the_kick": 2.1}, {"kick_eV": 17.64, "outcome": "ZrF₃O leaves", "after_fs": 244, "steps_calculated": 112, "highest_rise_of_the_group's_centre_Å": 6.38, "kinetic_energy_along_the_normal_eV": 2.01, "binding_that_remains_eV": -0.02, "spare_eV": 1.87, "gained_by_changes_of_spin_state_eV": 0.04, "drift_of_the_total_energy_%_of_the_kick": 1.5}, {"kick_eV": 21.72, "outcome": "ZrF₃O leaves", "after_fs": 135, "steps_calculated": 90, "highest_rise_of_the_group's_centre_Å": 5.17, "kinetic_energy_along_the_normal_eV": 6.85, "binding_that_remains_eV": 0.0, "spare_eV": 6.7, "gained_by_changes_of_spin_state_eV": 0.02, "drift_of_the_total_energy_%_of_the_kick": 1.1}, {"kick_eV": 22.91, "outcome": "ZrF₃O leaves", "after_fs": 125, "steps_calculated": 87, "highest_rise_of_the_group's_centre_Å": 5.06, "kinetic_energy_along_the_normal_eV": 7.66, "binding_that_remains_eV": 0.0, "spare_eV": 7.51, "gained_by_changes_of_spin_state_eV": 0.02, "drift_of_the_total_energy_%_of_the_kick": 1.0}, {"kick_eV": 28.3, "outcome": "ZrF₃ leaves", "after_fs": 151, "steps_calculated": 112, "highest_rise_of_the_group's_centre_Å": 6.52, "kinetic_energy_along_the_normal_eV": 8.63, "binding_that_remains_eV": 1.59, "spare_eV": 6.85, "gained_by_changes_of_spin_state_eV": 0.04, "drift_of_the_total_energy_%_of_the_kick": 1.0}], "the_slowest_flight_that_left": {"about": "In r²SCAN, after the kick of 17.64 eV. The rise, the kinetic energy and the pull are along the normal, for the centre of mass of the kicked atoms with any ligands that hung on them, less any that have broken away. Their moment is that within the PAW spheres, which hold only part of it.", "columns": ["fs", "rise_Å", "kinetic_energy_eV", "the_cell's_potential_energy_eV", "pull_back_eV_per_Å", "moment_μB"], "rows": [[9.48, 0.52, 16.47, 1.03, 3.9, 0.0], [19.75, 1.05, 14.48, 1.77, 3.27, 0.0], [30.17, 1.56, 12.84, 2.72, 3.36, 0.0], [40.29, 2.03, 11.1, 3.93, 4.21, 0.0], [52.6, 2.54, 8.74, 5.1, 4.86, 0.0], [67.03, 3.06, 6.54, 6.67, 2.97, 0.0], [81.2, 3.51, 4.96, 7.53, 4.81, 0.0], [100.76, 4.0, 2.43, 9.02, 4.48, 0.0], [132.45, 4.53, 1.28, 10.92, -1.1, 0.01], [161.31, 5.03, 1.96, 11.22, 0.67, 0.0], [188.72, 5.5, 1.49, 11.27, 0.7, 0.03], [220.25, 6.02, 1.65, 11.01, 0.81, 0.03]], "hardest_pull_eV_per_Å": 5.44, "at_a_rise_of_Å": 3.76, "as_ZrF₃O_comes_clear": {"angle_from_the_normal_deg": 29, "kinetic_energy_of_its_sideways_motion_eV": 0.63, "kinetic_energy_of_its_rotation_and_vibration_eV": 1.54, "kinetic_energy_of_the_slab_eV": 2.58, "largest_move_of_an_atom_of_the_slab_Å": 1.57}}, "tests_of_the_method": {"The frozen removal energy in r²SCAN on a shifted 2×2 mesh": {"eV": 19.99, "difference_eV": -0.01, "difference_%": 0.0}}, "structure": {"about": "In Å, with atoms counted from 0.", "cell": [[11.97, 0.0, 0.0], [-4.981, 11.115, 0.0], [0.0, 0.0, 24.9]], "symbols": ["F", "F", "F", "F", "F", "F", "F", "F", "F", "F", "F", "F", "F", "F", "F", "F", "F", "F", "Zr", "Zr", "Zr", "O", "O", "O", "Zr", "Zr", "Zr", "Zr", "Zr", "Zr", "F", "F", "F", "Zr", "Zr", "Zr", "F", "F", "F", "O", "O", "O", "O", "O", "O", "O", "O", "O", "O", "O", "O", "O", "O", "O", "O", "O", "O", "Zr", "Zr", "Zr", "O", "O", "O", "Zr", "Zr", "Zr", "Zr", "Zr", "Zr", "O", "O", "O", "Zr", "Zr", "Zr", "O", "O", "O", "O", "O", "O", "O", "O", "O", "O", "O", "O", "O", "O", "O", "O", "O", "O", "F", "F", "F", "Zr", "Zr", "Zr", "F", "F", "F", "Zr", "Zr", "Zr", "Zr", "Zr", "Zr", "O", "O", "O", "Zr", "Zr", "Zr", "F", "F", "F", "F", "F", "F", "F", "F", "F", "F", "F", "F", "F", "F", "F", "F", "F", "F"], "positions": [[-1.879, 9.416, 2.0], [3.769, 5.708, 2.004], [9.416, 1.998, 2.005], [0.907, 5.067, 2.582], [7.224, 8.771, 2.582], [6.556, 1.361, 2.582], [2.499, 2.95, 2.812], [8.82, 6.657, 2.812], [3.168, 10.36, 2.813], [-0.054, 2.424, 2.918], [0.618, 9.832, 2.919], [6.268, 6.127, 2.92], [7.983, 3.722, 3.116], [1.662, 0.015, 3.116], [2.332, 7.427, 3.116], [5.018, 4.027, 3.456], [-0.633, 7.733, 3.457], [10.669, 0.321, 3.457], [-1.568, 9.925, 3.79], [9.733, 2.516, 3.792], [4.082, 6.22, 3.792], [-1.375, 4.358, 3.854], [4.276, 0.652, 3.855], [4.945, 8.062, 3.856], [0.73, 3.923, 4.081], [7.05, 7.628, 4.082], [6.382, 0.217, 4.083], [3.832, 2.529, 4.253], [-1.818, 6.235, 4.253], [4.502, 9.94, 4.254], [2.77, 4.612, 4.528], [-2.88, 8.319, 4.529], [8.421, 0.907, 4.529], [1.165, 7.793, 4.724], [6.815, 4.087, 4.724], [0.496, 0.382, 4.725], [1.828, 2.098, 4.913], [8.149, 5.802, 4.914], [2.499, 9.507, 4.915], [0.273, 5.912, 4.964], [5.924, 2.207, 4.965], [6.593, 9.616, 4.966], [-0.662, 2.122, 5.224], [0.008, 9.532, 5.225], [5.658, 5.827, 5.225], [8.57, 3.279, 5.473], [2.92, 6.984, 5.473], [-2.73, 10.69, 5.473], [4.519, 10.374, 6.207], [-1.801, 6.669, 6.206], [3.85, 2.964, 6.206], [1.004, 3.945, 6.524], [7.324, 7.65, 6.524], [6.655, 0.24, 6.524], [0.896, 7.701, 6.846], [6.547, 3.996, 6.846], [0.227, 0.291, 6.847], [5.557, 2.023, 7.133], [6.227, 9.432, 7.133], [-0.093, 5.728, 7.133], [4.92, 7.872, 7.328], [4.251, 0.462, 7.329], [-1.4, 4.168, 7.329], [0.384, 9.773, 7.35], [6.034, 6.068, 7.351], [-0.286, 2.363, 7.35], [8.606, 3.54, 7.556], [-2.695, 10.95, 7.556], [2.955, 7.245, 7.556], [-1.582, 9.147, 7.569], [9.718, 1.737, 7.569], [4.068, 5.441, 7.569], [8.419, 0.177, 7.763], [2.768, 3.882, 7.762], [-2.882, 7.587, 7.763], [2.446, 9.319, 8.055], [1.777, 1.909, 8.055], [8.097, 5.614, 8.056], [-3.982, 9.368, 8.378], [7.319, 1.958, 8.378], [1.668, 5.663, 8.378], [5.148, 10.347, 8.698], [4.479, 2.937, 8.697], [-1.171, 6.642, 8.697], [0.408, 10.025, 9.425], [-0.262, 2.615, 9.424], [6.058, 6.32, 9.425], [8.979, 3.786, 9.684], [2.659, 0.082, 9.684], [3.328, 7.491, 9.684], [3.072, 11.108, 9.926], [-3.247, 7.403, 9.927], [2.403, 3.698, 9.926], [0.18, 0.096, 9.996], [6.499, 3.802, 9.995], [0.849, 7.506, 9.995], [2.176, 9.232, 10.165], [7.826, 5.527, 10.166], [1.506, 1.822, 10.165], [6.226, 8.677, 10.385], [5.556, 1.267, 10.384], [-0.094, 4.973, 10.384], [5.165, 10.779, 10.645], [4.495, 3.368, 10.644], [-1.155, 7.074, 10.645], [-3.704, 9.382, 10.835], [7.596, 1.972, 10.834], [1.946, 5.677, 10.833], [9.704, 1.542, 11.049], [-1.597, 8.952, 11.049], [4.053, 5.247, 11.049], [-1.418, 3.389, 11.143], [4.901, 7.094, 11.144], [-0.749, 10.799, 11.144], [3.975, 9.285, 11.451], [3.305, 1.876, 11.451], [-2.345, 5.581, 11.451], [0.336, 2.183, 11.783], [1.005, 9.593, 11.784], [6.655, 5.888, 11.784], [8.402, 3.463, 12.008], [-2.899, 10.873, 12.009], [2.751, 7.168, 12.008], [6.517, 10.335, 12.082], [5.847, 2.925, 12.082], [0.198, 6.63, 12.082], [8.123, 8.218, 12.334], [7.452, 0.808, 12.333], [1.802, 4.513, 12.332], [5.228, 7.605, 12.941], [-1.091, 3.901, 12.94], [4.559, 0.197, 12.94]], "held_atoms": [0, 1, 2, 3, 4, 5, 6, 7, 8, 9, 10, 11, 12, 13, 14, 15, 16, 17, 18, 19, 20, 21, 22, 23, 24, 25, 26, 27, 28, 29, 30, 31, 32, 33, 34, 35, 36, 37, 38, 39, 40, 41, 42, 43, 44, 45, 46, 47], "kicked_atoms": [105, 126], "direction_of_the_kick": [0, 0, 1], "moves_of_over_0.2_Å_by_the_end_of_the_trial_at_17.64_eV": {"O 69": [0.04, 0.02, 0.22], "O 81": [0.24, 0.06, 0.12], "O 85": [-0.13, -0.22, 0.11], "O 87": [-0.06, -0.15, 0.14], "O 88": [-0.06, -0.05, 0.25], "O 91": [0.05, -0.11, 0.16], "F 93": [-0.1, 0.04, 1.0], "F 95": [0.0, -0.05, 0.28], "Zr 96": [-0.06, -0.09, 0.28], "Zr 98": [-0.16, -0.12, 0.15], "F 99": [-0.17, 0.11, 0.63], "F 100": [-0.06, 0.15, -0.2], "F 101": [-0.07, 0.07, 0.37], "Zr 104": [-0.17, 0.11, 0.11], "Zr 105": [1.27, -0.19, 6.61], "O 108": [-0.08, -0.11, 0.38], "O 109": [-0.56, 0.01, 4.43], "Zr 111": [-0.11, 0.02, 0.21], "F 114": [-0.05, 0.07, 0.23], "F 117": [0.21, 0.48, 0.12], "F 118": [-0.11, 0.03, 0.24], "F 119": [0.01, 0.23, 0.15], "F 120": [-0.13, -0.07, 0.16], "F 121": [-0.42, -0.11, 5.06], "F 122": [-0.19, 0.06, 0.12], "F 123": [1.67, -2.41, 5.14], "F 124": [-0.12, -0.15, 0.06], "F 125": [-1.15, 0.56, 0.59], "F 126": [3.21, 0.14, 5.27], "F 127": [-0.4, -0.15, -0.15], "F 128": [0.02, 0.31, 0.19], "F 129": [-0.38, -0.43, 0.2], "F 130": [-0.32, -0.3, 0.3], "F 131": [-1.31, -0.82, -0.26]}}, "run_times": ["r²SCAN relaxation in VASP (132 atoms): 714 s on 32 vCPUs (Intel Xeon).", "single point in VASP (r²SCAN), 11 runs (127 to 132 atoms): 193 to 2,114 s each on 32 vCPUs (AMD EPYC, Intel Xeon).", "single points of a free atom or molecule in VASP, in several spin states (r²SCAN), 8 runs (2 to 5 atoms): 164 to 631 s each on 16 vCPUs (AMD EPYC, Intel Xeon).", "a leg of a r²SCAN trajectory in VASP, 37 runs (132 atoms): 1,060 to 5,811 s each on 32 vCPUs (AMD EPYC, Intel Xeon).", "single points in VASP (r²SCAN, r²SCAN+rVV10, PBEsol, RPBE), 2 runs (130 to 132 atoms): 331 to 803 s each on 32 vCPUs (Intel Xeon).", "single points of a free atom or molecule in VASP, in several spin states (r²SCAN, r²SCAN+rVV10, PBEsol, RPBE) (2 atoms): 520 s on 16 vCPUs (Intel Xeon).", "r²SCAN single point in VASP, with Bader's charges by critic2 (132 atoms): 221 s on 32 vCPUs (Intel Xeon).", "single points in VASP (r²SCAN, HSE06), 2 runs (130 to 132 atoms): 1,382 to 6,090 s each on 32 vCPUs (Intel Xeon).", "single points of a free atom or molecule in VASP, in several spin states (r²SCAN, HSE06) (2 atoms): 263 s on 16 vCPUs (Intel Xeon)."]}